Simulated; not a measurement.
{"series": "Ions by the loss of X from SiFIX2, in the gas", "what_changes": "the ligand X", "about": "These values are gathered from the members' own records, and the series may have further members that aren't given here. A pair of members is compared in the methods that have both. The methods disagree on it if two put it in opposite orders, each by more than any stated margin, and it's otherwise too close to tell if one is within that margin. Signs are counted likewise. A percentage is null where the mean size is within the margin. Agreement between methods doesn't show that they're right.", "quantities": [{"quantity": "the threshold at 0 K of dissociative attachment, with the electron on what is lost, in eV", "methods_and_checks": ["A threshold is the least energy that an electron has to bring for the parts at rest, with no barrier or resonance calculated, and a negative one means that the step gives out energy. Single points in PySCF, in a triple-zeta basis with diffuse functions (quadruple zeta for CCSD(T)), on ωB97X-D3(BJ) structures, with a shared spin–orbit shift and, unless the value is vertical, zero-point energy. A member may never have been made. Each ion has the lowest form that any start reached. Other isomers weren't searched for, and may lie lower. Thresholds of attachment aren't checked against measurements."], "members": [{"member": "e⁻ + SiH2FI → SiHFI + H⁻ (X = H)", "ωB97M-V": 3.13, "PBE0-D3(BJ)": 3.08, "r²SCAN-D4": 2.99, "B2GP-PLYP-D3(BJ)": 3.27, "CCSD(T)": 3.18}, {"member": "e⁻ + SiFCl2I → SiFClI + Cl⁻ (X = Cl)", "ωB97M-V": 1.14, "PBE0-D3(BJ)": 1.03, "r²SCAN-D4": 0.97, "B2GP-PLYP-D3(BJ)": 1.07, "CCSD(T)": 1.15}, {"member": "e⁻ + SiFBr2I → SiFBrI + Br⁻ (X = Br)", "ωB97M-V": 0.62, "PBE0-D3(BJ)": 0.52, "r²SCAN-D4": 0.44, "B2GP-PLYP-D3(BJ)": 0.57, "CCSD(T)": 0.59}], "agreement": {"margin": 0.05, "all methods": {"on_each_member's_sign": {"agree": 3, "disagree": 0}, "on_each_pair's_order": {"agree": 3, "disagree": 0}}, "PBE0-D3(BJ) against ωB97M-V": {"on_each_member's_sign": {"agree": 3, "disagree": 0}, "on_each_pair's_order": {"agree": 3, "disagree": 0}, "mean_difference": -0.0867, "mean_absolute_difference_as_percent_of_the_mean_size": 5.3, "mean_absolute_difference_in_changes_between_members_as_percent_of_their_mean_size": 2.4}, "r²SCAN-D4 against ωB97M-V": {"on_each_member's_sign": {"agree": 3, "disagree": 0}, "on_each_pair's_order": {"agree": 3, "disagree": 0}, "mean_difference": -0.163, "mean_absolute_difference_as_percent_of_the_mean_size": 10.0, "mean_absolute_difference_in_changes_between_members_as_percent_of_their_mean_size": 1.6}, "B2GP-PLYP-D3(BJ) against ωB97M-V": {"on_each_member's_sign": {"agree": 3, "disagree": 0}, "on_each_pair's_order": {"agree": 3, "disagree": 0}, "mean_difference": 0.00667, "mean_absolute_difference_as_percent_of_the_mean_size": 5.3, "mean_absolute_difference_in_changes_between_members_as_percent_of_their_mean_size": 8.4}, "CCSD(T) against ωB97M-V": {"on_each_member's_sign": {"agree": 3, "disagree": 0}, "on_each_pair's_order": {"agree": 3, "disagree": 0}, "mean_difference": 0.01, "mean_absolute_difference_as_percent_of_the_mean_size": 1.8, "mean_absolute_difference_in_changes_between_members_as_percent_of_their_mean_size": 3.2}}}, {"quantity": "the threshold at 0 K of dissociative ionisation, in eV", "methods_and_checks": ["A threshold is the least energy that an electron has to bring for the parts at rest, with no barrier or resonance calculated, and a negative one means that the step gives out energy. Single points in PySCF, in a triple-zeta basis with diffuse functions (quadruple zeta for CCSD(T)), on ωB97X-D3(BJ) structures, with a shared spin–orbit shift and, unless the value is vertical, zero-point energy. A member may never have been made. Each ion has the lowest form that any start reached. Other isomers weren't searched for, and may lie lower. The check that follows covers only the members that are marked as within it. On 16 measured thresholds of dissociative ionisation (of halomethanes, three hydrides and three carbonyls), ωB97M-V is off by a mean of 0.25 eV (2.1%), which passes the limit of 3% that was set beforehand, as do its trends."], "members": [{"member": "e⁻ + SiH2FI → SiHFI⁺ + H + 2 e⁻ (X = H)", "ωB97M-V": 11.55, "PBE0-D3(BJ)": 11.49, "r²SCAN-D4": 11.53, "B2GP-PLYP-D3(BJ)": 11.46, "CCSD(T)": 11.58}, {"member": "e⁻ + SiFCl2I → SiFClI⁺ + Cl + 2 e⁻ (X = Cl)", "ωB97M-V": 12.48, "PBE0-D3(BJ)": 12.46, "r²SCAN-D4": 12.48, "B2GP-PLYP-D3(BJ)": 12.37, "CCSD(T)": 12.45}, {"member": "e⁻ + SiFBr2I → SiFBrI⁺ + Br + 2 e⁻ (X = Br)", "ωB97M-V": 11.51, "PBE0-D3(BJ)": 11.6, "r²SCAN-D4": 11.61, "B2GP-PLYP-D3(BJ)": 11.49, "CCSD(T)": 11.53}], "agreement": {"margin": 0.05, "all methods": {"on_each_member's_sign": {"agree": 3, "disagree": 0}, "on_each_pair's_order": {"agree": 2, "disagree": 0, "too_close_to_tell": 1}}, "PBE0-D3(BJ) against ωB97M-V": {"on_each_member's_sign": {"agree": 3, "disagree": 0}, "on_each_pair's_order": {"agree": 2, "disagree": 0, "too_close_to_tell": 1}, "mean_difference": 0.00333, "mean_absolute_difference_as_percent_of_the_mean_size": 0.5, "mean_absolute_difference_in_changes_between_members_as_percent_of_their_mean_size": 15.5}, "r²SCAN-D4 against ωB97M-V": {"on_each_member's_sign": {"agree": 3, "disagree": 0}, "on_each_pair's_order": {"agree": 2, "disagree": 0, "too_close_to_tell": 1}, "mean_difference": 0.0267, "mean_absolute_difference_as_percent_of_the_mean_size": 0.3, "mean_absolute_difference_in_changes_between_members_as_percent_of_their_mean_size": 12.4}, "B2GP-PLYP-D3(BJ) against ωB97M-V": {"on_each_member's_sign": {"agree": 3, "disagree": 0}, "on_each_pair's_order": {"agree": 2, "disagree": 0, "too_close_to_tell": 1}, "mean_difference": -0.0733, "mean_absolute_difference_as_percent_of_the_mean_size": 0.6, "mean_absolute_difference_in_changes_between_members_as_percent_of_their_mean_size": 9.3}, "CCSD(T) against ωB97M-V": {"on_each_member's_sign": {"agree": 3, "disagree": 0}, "on_each_pair's_order": {"agree": 2, "disagree": 0, "too_close_to_tell": 1}, "mean_difference": 0.00667, "mean_absolute_difference_as_percent_of_the_mean_size": 0.2, "mean_absolute_difference_in_changes_between_members_as_percent_of_their_mean_size": 6.2}}}, {"quantity": "the threshold at 0 K of dissociative attachment, with the electron on what remains, in eV", "methods_and_checks": ["A threshold is the least energy that an electron has to bring for the parts at rest, with no barrier or resonance calculated, and a negative one means that the step gives out energy. Single points in PySCF, in a triple-zeta basis with diffuse functions (quadruple zeta for CCSD(T)), on ωB97X-D3(BJ) structures, with a shared spin–orbit shift and, unless the value is vertical, zero-point energy. A member may never have been made. Each ion has the lowest form that any start reached. Other isomers weren't searched for, and may lie lower. Thresholds of attachment aren't checked against measurements."], "members": [{"member": "e⁻ + SiH2FI → SiHFI⁻ + H (X = H)", "ωB97M-V": 1.41, "PBE0-D3(BJ)": 1.4, "r²SCAN-D4": 1.49, "B2GP-PLYP-D3(BJ)": 1.51, "CCSD(T)": 1.52}, {"member": "e⁻ + SiFCl2I → SiFClI⁻ + Cl (X = Cl)", "ωB97M-V": 1.63, "PBE0-D3(BJ)": 1.69, "r²SCAN-D4": 1.77, "B2GP-PLYP-D3(BJ)": 1.68, "CCSD(T)": 1.69}, {"member": "e⁻ + SiFBr2I → SiFBrI⁻ + Br (X = Br)", "ωB97M-V": 0.69, "PBE0-D3(BJ)": 0.85, "r²SCAN-D4": 0.93, "B2GP-PLYP-D3(BJ)": 0.84, "CCSD(T)": 0.8}], "agreement": {"margin": 0.05, "all methods": {"on_each_member's_sign": {"agree": 3, "disagree": 0}, "on_each_pair's_order": {"agree": 3, "disagree": 0}}, "PBE0-D3(BJ) against ωB97M-V": {"on_each_member's_sign": {"agree": 3, "disagree": 0}, "on_each_pair's_order": {"agree": 3, "disagree": 0}, "mean_difference": 0.07, "mean_absolute_difference_as_percent_of_the_mean_size": 6.2, "mean_absolute_difference_in_changes_between_members_as_percent_of_their_mean_size": 18.1}, "r²SCAN-D4 against ωB97M-V": {"on_each_member's_sign": {"agree": 3, "disagree": 0}, "on_each_pair's_order": {"agree": 3, "disagree": 0}, "mean_difference": 0.153, "mean_absolute_difference_as_percent_of_the_mean_size": 12.3, "mean_absolute_difference_in_changes_between_members_as_percent_of_their_mean_size": 17.0}, "B2GP-PLYP-D3(BJ) against ωB97M-V": {"on_each_member's_sign": {"agree": 3, "disagree": 0}, "on_each_pair's_order": {"agree": 3, "disagree": 0}, "mean_difference": 0.1, "mean_absolute_difference_as_percent_of_the_mean_size": 8.0, "mean_absolute_difference_in_changes_between_members_as_percent_of_their_mean_size": 10.6}, "CCSD(T) against ωB97M-V": {"on_each_member's_sign": {"agree": 3, "disagree": 0}, "on_each_pair's_order": {"agree": 3, "disagree": 0}, "mean_difference": 0.0933, "mean_absolute_difference_as_percent_of_the_mean_size": 7.5, "mean_absolute_difference_in_changes_between_members_as_percent_of_their_mean_size": 5.3}}}]}